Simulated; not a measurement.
{"formula": "LiPaGeS4", "space_group": "Imma", "property": "refractive index and optical absorption", "method": {"name": "r²SCAN by independent particles, moved to HSE06's gap, without excitons, local fields, phonons or spin–orbit coupling", "program": "dft", "known_error": "In our tests on 54 crystals with direct gaps over 1.2 eV, it missed the refractive index measured below the gap by 3% on average, while Abbe numbers were about a quarter too high, and absorption near the edge was often only half the measured."}, "notes": ["If p, d or f levels of Pa form a band edge, spin–orbit coupling mixes them, which can brighten a weak or forbidden transition, though not one that parity forbids, and can shrink the spread between polarisations. r²SCAN misplaces the f levels of Pa, so the transitions from or to them are unreliable.", "The onsets share the error of HSE06's gap. In our three tests on gaps that end in an empty f level, HSE06 without spin–orbit coupling lay 0 to 1.1 eV above the measured optical gap.", "Coordinates of k are in the reciprocal axes of the conventional cell.", "The remaining notes are on the crystal's structure and ground state.", "Few compounds of Pa have been made, so a missing competing phase is likelier than usual.", "With spin–orbit coupling a gap in r²SCAN is usually too narrow, so it needn't be nearer the real one than the gap without."], "caution": "Some of these results are doubtful; see the notes after them.", "values": {"refractive_index_at_long_wavelengths": 2.62, "electronic_permittivity": 6.89, "refractive_index_at_589_nm": 2.97, "refractive_index_at_589_nm_by_polarisation": {"along a": 2.89, "along b": 2.97, "along c": 3.06}, "birefringence_at_long_wavelengths": 0.151, "birefringence_at_589_nm": 0.167, "abbe_number": null, "onset_of_direct_absorption_at_1_per_μm_eV": 2.1, "onset_above_band_gap_eV": 0.37, "onset_of_direct_absorption_at_10_per_μm_eV": 2.68, "direct_absorption_at_589_nm_per_μm": 1.1, "efficiency_of_an_ideal_solar_cell_0.5_μm_thick_by_direct_absorption_percent": 18.2}, "structure": {"cell": {"a": 7.588, "b": 8.092, "c": 11.046}, "sites": [["Li", "4e", 0, 0.25, 0.6427], ["Pa", "4a", 0, 0, 0], ["Ge", "4c", 0.25, 0.25, 0.25], ["S", "8h", 0, 0.0152, 0.2332], ["S", "8i", 0.2343, 0.25, 0.0061]], "relaxed_in": "r²SCAN", "starting_structure": "a calculated one from the Alexandria database"}, "ground_state": {"method": "r²SCAN", "program": "dft", "energy_above_hull_meV_per_atom": 52, "magnetic_order": "none"}, "notes_on_the_results": {"notes": ["Every transition is moved up by 0.76 eV, which makes the least direct gap 1.81 eV, as in HSE06. The band gap in HSE06 is 1.72 eV, and without phonons nothing is absorbed between the two.", "The transition across r²SCAN's least direct gap, at a point near k = (0.32, 0, 0.75), is forbidden or nearly so: its Kane energy 2|p|²/m is under 0.01 eV. The first transition at that point whose mean Kane energy is 1 eV or more lies 2.10 eV higher.", "Some polarisation reaches 1 per μm at 2.02 eV, and at 2.15 eV all of them do, a spread of 0.13 eV. By axis, it is first reached at 2.02 eV along a, 2.15 eV along b and 2.11 eV along c.", "Up to 9 eV, the mean ε₂, smoothed by 0.1 eV, has peaks of 2.6 at 2.9 eV, 10 at 4.4 eV and 11 at 6.4 eV.", "Light of 589 nm lies above the direct gap, so the index there is the real part of a complex one, which we haven't tested and which can change fast with the wavelength. The mean index rises by 0.2123 from 656 to 486 nm, for an Abbe number of 9.3, which doesn't count, since the crystal absorbs at or near those wavelengths.", "Sunlight (AM1.5G) offers 21.8 mA/cm² above the band gap of 1.72 eV, of which a film 500 nm thick on a mirror, with no reflection at its front, absorbs 14.0 by direct transitions. With only the radiative loss of a perfect absorber with that gap, a film's efficiency would be 18.2%.", "Spin–orbit coupling, which is left out, narrows the least direct gap by 0.20 eV, and may move the onsets by as much. The absorption at 589 nm could then be much stronger.", "The remaining notes are on the crystal's structure and ground state.", "At its size, the gap in r²SCAN is typically 20 to 40% too narrow, by our tests, and can be under half the real one."]}, "run_times": {"this_property": ["HSE06 single point with band energies (14 atoms, 48 k-points, bands at 4 k-points): 85 s on 16 vCPUs (AMD EPYC).", "r²SCAN single point with independent-particle optics (14 atoms, 48 k-points, 12-point k-mesh for the optics, 141 bands, k·p interpolation between the k-points): 2.0 min on 4 vCPUs (Intel Xeon).", "r²SCAN single point with independent-particle optics (14 atoms, 48 k-points, 1 k-point for the optics, 45 empty bands): 35 s on 4 vCPUs (Intel Xeon).", "Together these used 33 vCPU-minutes."]}}